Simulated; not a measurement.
{"material": "amorphous SiO₂/largely crystalline HfO₂ with an oxide layer of 50% Sr and 50% Y", "family": "dipole layers between amorphous silica and largely crystalline hafnia", "design": {"dopant": "Sr", "codopant": "Y", "share": 50}, "added_cations_1e14_per_cm2": {"Sr": 3.63, "Y": 3.63}, "method": "Learned potentials made this structure. NEP89 quenched the two films, and PET-MAD relaxed them, and then, with every mass set to 25 u, melted the middle of the stack at 5000 K, held it at 3200 K for 4.5 ps, cooled it to 1400 K in 9 ps and then to 100 K, and relaxed it. r²SCAN at 500 eV (PAW, Γ point, dipole correction) then relaxed it for up to 12 steps, towards 0.12 eV/Å. Atoms tagged 0 stayed where the potentials put them, and those tagged 2 moved as one body. The undoped stacks' and crystalline oxides' values were calculated beforehand in the DFT code, with the same PAW files. A threshold shift is the vacuum step of a blank, which is the same stack with a layer of HfO₂, less this stack's.", "check_against_measurements": "This method missed its check: for six elements, differences between mean shifts were 0.32 V off, where 0.25 was allowed and predicting no change gives 0.44. That supports a large change's direction, and not its size. The other quantities are unchecked. Measured with Sr alone, in other stacks: the most negative of five caps of unknown dose (Kirsch et al., Applied Physics Letters, 2008), whose shifts were 0.25 to 0.6 V in size (Sivasubramani et al., VLSI Symposium 2007). Measured with Y alone, in other stacks: −0.14 V for 0.1 nm of its oxide, and −0.22 V for 0.7 nm (Zheng et al., IEEE Transactions on Electron Devices, 2022).", "limits": "There is no silicon channel, gate metal or fixed charge, and the layer was put at the interface by hand. The potentials have no explicit long-range electrostatics. PET-MAD's energies favour large dipoles more than r²SCAN's do, so it probably exaggerates differences between layers. The slab's free faces can set its gap. The melt's height is fixed by an assumed volume for each oxide, which the added thickness mostly repeats.", "note": "This is one small glass. Its step scatters from glass to glass by 0.6 to 1.2 V, depending on the layer, so only the mean of many is a prediction. A state's shares are as the DFT code divides it among the atoms, and another division would give other shares.", "zero_of_the_shifts": "The blank only adds HfO₂ to HfO₂, which should shift nothing, yet its vacuum step lies 0.26 ± 0.05 V from that of the stack with no layer, for an unknown cause. So the zero of these shifts is unsure by about that much, and those from the blank were mostly more negative than the measured ones.", "threshold_shift_of_all_cells_V": {"mean": -0.611, "standard_error": 0.078, "cells": 128, "mean_from_the_stack_with_no_layer": -0.346}, "r2SCAN": {"vacuum_step_hafnia_less_silica_eV": -1.164, "slab_gap_eV": 4.123, "highest_filled_state_shares": {"O": 0.94, "Si": 0.03, "Hf": 0.0, "Y": 0.0, "Sr": 0.02}, "lowest_empty_state_shares": {"O": 0.48, "Si": 0.0, "Hf": 0.49, "Y": 0.02, "Sr": 0.0}, "threshold_shift_V": -0.76, "largest_force_left_eV_per_angstrom": 0.11, "dopants": {"Sr": {"effective_coordination_number": 4.83, "oxygen_bond_angstrom": 2.517, "share_of_its_oxygens_on_Si": 0.5, "share_of_its_oxygens_on_Hf": 0.55}, "Y": {"effective_coordination_number": 5.67, "oxygen_bond_angstrom": 2.286, "share_of_its_oxygens_on_Si": 0.33, "share_of_its_oxygens_on_Hf": 0.67}}, "Si_O_Si_bridges": 44, "oxygens_on_one_Si": 9, "O_O_bonds": 0}, "structure_from_the_learned_potentials": {"cell_angstrom": [10.5, 10.5, 29.0], "elements": "O O O O O Si O Si O O O O Si O Si O Si O Si O O O O Si O Si Si Si O Si O O O Si O Si Si O Si Si O O Si O O Si O Si O O O O O O O Si Si O O O O Si O O O O O O Si O O Si O O O O Hf O Hf Hf Hf Hf O O O O O O O Hf O O O O O O Hf O Hf Hf O O O O O O Hf O O O O Hf O Hf O O O Hf O Hf O O O O Hf O O O O O Hf Hf Hf O O Hf Hf O O Hf O Hf Hf Hf Y O Y O Y Sr O Sr O O Sr O O O Y O O Sr", "tags": "111010001010100110011111111010010001111111010010001100111010000001000010112111222221212221211121221211112122112121212222221122122212111112112112111111111111111111", "positions_angstrom": [[3.922, 4.546, 9.777], [5.253, 0.468, 10.515], [4.209, 8.934, 11.849], [7.817, 4.798, 7.947], [9.855, 3.84, 12.07], [1.522, 1.25, 6.196], [5.402, 3.393, 7.69], [4.64, 0.647, 6.328], [8.011, 8.834, 14.663], [2.52, 8.545, 5.376], [2.857, 7.716, 9.925], [1.077, 5.396, 6.677], [4.194, 0.769, 9.325], [9.558, 6.74, 7.908], [8.636, 4.002, 6.791], [9.45, 0.934, 9.061], [2.548, 6.529, 14.071], [3.071, 0.876, 6.082], [10.462, 2.067, 8.55], [6.53, 8.726, 10.54], [3.693, 5.582, 14.726], [7.664, 6.941, 9.591], [9.095, 9.847, 12.39], [9.209, 5.263, 11.56], [9.638, 0.775, 14.55], [1.593, 9.316, 14.861], [5.583, 9.693, 11.425], [1.106, 8.886, 6.094], [7.534, 5.445, 11.56], [4.436, 5.568, 5.695], [0.708, 10.421, 5.634], [0.54, 2.878, 9.813], [4.964, 9.688, 5.694], [10.241, 6.297, 6.489], [1.336, 2.779, 5.591], [7.732, 9.187, 13.129], [3.748, 7.448, 11.306], [7.474, 7.692, 12.502], [3.535, 3.342, 10.866], [10.268, 0.314, 13.165], [2.875, 6.671, 12.435], [9.58, 5.181, 9.964], [2.011, 4.146, 6.223], [0.279, 1.46, 12.122], [1.316, 8.785, 7.72], [4.153, 4.334, 8.175], [2.069, 3.378, 11.709], [5.995, 3.208, 6.166], [0.04, 7.7, 5.711], [4.352, 5.691, 7.316], [9.905, 6.499, 12.26], [1.112, 5.895, 14.537], [7.597, 3.036, 6.06], [9.241, 5.176, 5.822], [2.968, 10.211, 9.265], [0.514, 2.907, 11.41], [6.847, 7.018, 11.07], [9.753, 3.099, 7.532], [5.217, 6.636, 11.212], [5.626, 4.54, 5.301], [3.855, 8.33, 7.615], [4.02, 8.399, 5.985], [4.667, 7.1, 5.249], [5.421, 1.825, 5.562], [1.115, 1.322, 7.741], [3.478, 2.12, 9.778], [2.792, 3.655, 7.576], [5.012, 0.698, 7.912], [2.661, 8.774, 8.638], [3.067, 4.83, 5.181], [4.539, 3.16, 12.072], [8.626, 5.834, 8.877], [4.313, 0.486, 18.094], [4.205, 3.098, 18.087], [2.301, 2.146, 23.818], [5.983, 5.154, 16.224], [4.057, 9.585, 19.588], [3.628, 8.374, 17.997], [7.551, 8.543, 23.39], [2.299, 5.957, 22.295], [0.55, 8.544, 23.393], [0.551, 3.293, 23.393], [7.551, 7.07, 22.002], [9.357, 0.542, 20.127], [0.55, 9.795, 21.808], [0.612, 8.208, 18.185], [0.551, 1.822, 22.003], [5.801, 7.398, 23.817], [0.551, 4.545, 21.81], [7.916, 4.643, 16.402], [9.298, 9.837, 23.764], [2.637, 8.075, 14.628], [2.329, 5.429, 20.163], [8.102, 8.504, 17.73], [9.299, 2.146, 23.816], [5.879, 8.609, 19.53], [4.051, 8.543, 23.394], [7.549, 1.821, 22.002], [5.815, 1.774, 18.597], [5.8, 5.957, 22.295], [8.156, 5.029, 14.476], [0.885, 2.899, 18.54], [5.743, 5.729, 20.095], [9.404, 6.106, 16.45], [2.3, 7.397, 23.819], [4.97, 2.894, 15.04], [5.799, 0.708, 22.292], [9.3, 7.396, 23.818], [5.789, 3.199, 20.054], [9.279, 8.456, 19.968], [4.048, 4.543, 21.812], [0.516, 9.68, 19.674], [7.55, 9.794, 21.807], [2.279, 7.091, 18.648], [4.048, 9.793, 21.809], [5.885, 0.532, 20.175], [2.298, 9.838, 23.767], [2.299, 0.708, 22.293], [0.55, 7.071, 22.004], [9.3, 0.708, 22.292], [5.8, 2.147, 23.817], [5.799, 4.589, 23.769], [9.36, 5.76, 20.135], [7.641, 0.634, 18.07], [7.55, 3.293, 23.393], [4.05, 1.821, 22.004], [9.441, 3.19, 16.662], [4.05, 7.07, 22.006], [7.548, 4.544, 21.81], [2.297, 4.588, 23.77], [7.449, 4.442, 19.716], [9.3, 5.958, 22.294], [7.615, 9.605, 19.583], [2.296, 8.344, 20.171], [0.09, 0.4, 17.848], [4.194, 4.185, 16.219], [4.217, 4.53, 19.648], [9.3, 4.586, 23.766], [2.225, 0.415, 19.893], [9.306, 1.972, 18.38], [5.801, 9.839, 23.766], [0.448, 4.395, 19.762], [9.371, 7.035, 18.409], [4.05, 3.293, 23.394], [9.466, 6.856, 14.326], [2.24, 0.056, 15.68], [2.302, 1.354, 17.543], [0.685, 5.65, 18.189], [0.656, 4.467, 16.271], [5.914, 4.641, 13.384], [7.322, 3.167, 18.026], [8.881, 9.394, 9.758], [2.342, 3.134, 15.999], [1.167, 9.96, 13.375], [5.741, 7.268, 17.513], [7.69, 5.764, 18.215], [0.197, 8.657, 15.392], [3.718, 5.651, 17.973], [9.163, 9.939, 16.233], [9.186, 3.276, 19.889], [6.435, 10.119, 12.762], [3.202, 1.852, 13.869]]}, "structure_after_r2SCAN": {"cell_angstrom": [10.5, 10.5, 29.0], "elements": "O O O O O Si O Si O O O O Si O Si O Si O Si O O O O Si O Si Si Si O Si O O O Si O Si Si O Si Si O O Si O O Si O Si O O O O O O O Si Si O O O O Si O O O O O O Si O O Si O O O O Hf O Hf Hf Hf Hf O O O O O O O Hf O O O O O O Hf O Hf Hf O O O O O O Hf O O O O Hf O Hf O O O Hf O Hf O O O O Hf O O O O O Hf Hf Hf O O Hf Hf O O Hf O Hf Hf Hf Y O Y O Y Sr O Sr O O Sr O O O Y O O Sr", "tags": "111010001010100110011111111010010001111111010010001100111010000001000010112111222221212221211121221211112122112121212222221122122212111112112112111111111111111111", "positions_angstrom": [[3.94, 4.588, 9.762], [5.287, 0.529, 10.489], [4.3, 8.981, 11.775], [7.817, 4.798, 7.947], [9.974, 3.936, 12.045], [1.522, 1.25, 6.196], [5.402, 3.393, 7.69], [4.64, 0.647, 6.328], [8.137, 8.986, 14.604], [2.52, 8.545, 5.376], [2.873, 7.73, 9.904], [1.077, 5.396, 6.677], [4.196, 0.788, 9.321], [9.558, 6.74, 7.908], [8.636, 4.002, 6.791], [9.461, 0.954, 9.09], [2.709, 6.696, 13.976], [3.071, 0.876, 6.082], [10.462, 2.067, 8.55], [6.626, 8.799, 10.497], [3.857, 5.763, 14.634], [7.69, 6.975, 9.551], [9.181, 9.882, 12.302], [9.298, 5.341, 11.53], [9.755, 0.933, 14.367], [1.756, 9.502, 14.713], [5.668, 9.76, 11.374], [1.106, 8.886, 6.094], [7.624, 5.533, 11.527], [4.436, 5.568, 5.695], [0.708, 10.421, 5.634], [0.596, 2.955, 9.738], [4.964, 9.688, 5.694], [10.241, 6.297, 6.489], [1.336, 2.779, 5.591], [7.813, 9.28, 13.068], [3.837, 7.502, 11.234], [7.529, 7.772, 12.48], [3.593, 3.386, 10.851], [10.361, 0.392, 13.005], [2.964, 6.739, 12.351], [9.6, 5.175, 9.93], [2.011, 4.146, 6.223], [0.3, 1.5, 11.919], [1.316, 8.785, 7.72], [4.153, 4.334, 8.175], [2.137, 3.417, 11.679], [5.995, 3.208, 6.166], [0.04, 7.7, 5.711], [4.352, 5.691, 7.316], [10.005, 6.634, 12.106], [1.267, 6.086, 14.411], [7.597, 3.036, 6.06], [9.241, 5.176, 5.822], [2.975, 10.221, 9.257], [0.584, 2.98, 11.333], [6.922, 7.1, 11.037], [9.753, 3.099, 7.532], [5.299, 6.694, 11.133], [5.626, 4.54, 5.301], [3.855, 8.33, 7.615], [4.02, 8.399, 5.985], [4.667, 7.1, 5.249], [5.421, 1.825, 5.562], [1.115, 1.322, 7.741], [3.506, 2.151, 9.779], [2.792, 3.655, 7.576], [5.012, 0.698, 7.912], [2.661, 8.774, 8.638], [3.067, 4.83, 5.181], [4.635, 3.26, 12.031], [8.626, 5.834, 8.877], [4.599, 0.768, 17.876], [4.419, 3.371, 17.971], [2.595, 2.498, 23.612], [6.223, 5.411, 16.04], [4.342, 9.886, 19.384], [3.927, 8.663, 17.804], [7.845, 8.896, 23.185], [2.593, 6.31, 22.09], [0.844, 8.897, 23.188], [0.845, 3.646, 23.187], [7.845, 7.423, 21.797], [9.64, 0.872, 19.933], [0.844, 10.148, 21.603], [0.892, 8.494, 18.012], [0.845, 2.174, 21.798], [6.096, 7.751, 23.611], [0.845, 4.898, 21.605], [8.164, 4.889, 16.23], [9.592, 10.19, 23.559], [2.8, 8.253, 14.497], [2.61, 5.769, 19.967], [8.346, 8.772, 17.569], [9.594, 2.498, 23.611], [6.159, 8.924, 19.351], [4.345, 8.896, 23.189], [7.844, 2.173, 21.797], [6.075, 2.075, 18.392], [6.094, 6.31, 22.089], [8.394, 5.226, 14.307], [1.146, 3.199, 18.338], [6.024, 6.05, 19.898], [9.642, 6.336, 16.279], [2.594, 7.749, 23.614], [5.25, 3.058, 15.03], [6.094, 1.06, 22.087], [9.594, 7.749, 23.613], [6.068, 3.513, 19.859], [9.561, 8.776, 19.772], [4.342, 4.896, 21.606], [0.793, 9.979, 19.477], [7.844, 10.147, 21.602], [2.565, 7.399, 18.453], [4.342, 10.146, 21.604], [6.17, 0.858, 19.968], [2.592, 10.191, 23.562], [2.594, 1.061, 22.088], [0.845, 7.424, 21.798], [9.594, 1.061, 22.086], [6.094, 2.5, 23.612], [6.094, 4.942, 23.564], [9.666, 6.091, 19.932], [7.921, 0.916, 17.864], [7.844, 3.645, 23.188], [4.345, 2.174, 21.799], [9.688, 3.427, 16.466], [4.344, 7.422, 21.801], [7.842, 4.897, 21.604], [2.591, 4.94, 23.564], [7.715, 4.738, 19.527], [9.595, 6.31, 22.089], [7.888, 9.914, 19.398], [2.592, 8.663, 19.971], [0.351, 0.668, 17.664], [4.437, 4.423, 16.119], [4.5, 4.852, 19.474], [9.594, 4.939, 23.561], [2.509, 0.736, 19.666], [9.587, 2.262, 18.209], [6.095, 10.191, 23.561], [0.729, 4.714, 19.566], [9.649, 7.322, 18.214], [4.344, 3.645, 23.189], [9.665, 7.077, 14.186], [2.432, 0.254, 15.486], [2.545, 1.602, 17.373], [0.971, 5.941, 17.983], [0.914, 4.676, 16.128], [6.113, 4.722, 13.308], [7.587, 3.451, 17.845], [9.023, 9.346, 9.66], [2.602, 3.342, 15.839], [1.279, 10.072, 13.214], [6.041, 7.566, 17.308], [7.952, 6.051, 18.035], [0.364, 8.875, 15.286], [4.001, 5.932, 17.784], [9.327, 10.206, 16.101], [9.466, 3.608, 19.683], [6.51, 10.205, 12.71], [3.483, 1.99, 13.841]]}, "run_times": ["melt and quench of 2 cells with the learned potential PET-MAD, 64 runs (162 atoms): 1,998 to 7,492 s each on 4 vCPUs (AMD EPYC, Intel Xeon).", "r²SCAN relaxation, 128 runs (162 atoms): 122 to 1,138 s each on 16 vCPUs (AMD EPYC, Intel Xeon).", "HSE06 single point, 4 runs (162 atoms): 464 to 1,174 s each on 16 vCPUs (AMD EPYC, Intel Xeon)."]}